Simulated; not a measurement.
{"formula": "LiCrN2", "space_group": "Pna2_1", "property": "plasma frequency and Fermi velocity", "method": {"name": "r²SCAN", "program": "The DFT code and BoltzTraP2 26.3.1", "known_error": "In our tests on 28 metals, its plasma frequencies missed the measured ones by 13% in the median and were mostly too high, most of all in the magnets Fe and FeSn, at 1.7 and 2.6 times the measured."}, "notes": ["BoltzTraP2 interpolated the bands from 504 irreducible k-points. The sums over the Fermi surface are at 300 K, without spin–orbit coupling. The plasma frequency is Drude's, unscreened. All electrons are taken to have one mean free path λ, which isn't calculated. Correlations that make electrons heavier are left out.", "These are the figures of the magnetic order that is given, and can change much with that order.", "The remaining notes are on the crystal's structure and ground state.", "r²SCAN can give a metal moments that are too large, or that the real one lacks, and can choose the wrong order."], "caution": "Some of these results are doubtful; see the notes after them.", "values": {"plasma_frequency_eV": 1.46, "rms_fermi_velocity_1e5_m_per_s": 1.78, "resistivity_times_mean_free_path_1e-16_ohm_m2": 43.8, "lowest_plasma_frequency_eV": 1.24, "highest_plasma_frequency_eV": 1.67, "resistivity_times_mean_free_path_along_best_axis_1e-16_ohm_m2": 33.4, "resistivity_times_mean_free_path_along_worst_axis_1e-16_ohm_m2": 57.1, "spin_polarisation_of_current_percent": 100}, "structure": {"cell": {"a": 5.36, "b": 6.469, "c": 5.054}, "sites": [["Li", "4a", 0.0833, 0.1233, 0], ["Cr", "4a", 0.0739, 0.6256, 0.0118], ["N", "4a", 0.0517, 0.5958, 0.3591], ["N", "4a", 0.1069, 0.1554, 0.4229]], "relaxed_in": "r²SCAN", "starting_structure": "a calculated one from the Alexandria database"}, "ground_state": {"method": "r²SCAN", "program": "dft", "energy_above_hull_meV_per_atom": 119, "magnetic_order": "ferromagnetic"}, "notes_on_the_results": {"notes": ["The plasma frequency is 1.67 eV along c, 1.43 along b and 1.24 along a, with a root mean square of 1.46.", "The resistivity times λ is 33.4 × 10⁻¹⁶ Ω m² along c, 47.6 along b and 57.1 along a, with a harmonic mean of 43.8.", "The mean plasma frequency is 1.46 eV for the majority spin and 0.00 eV for the minority spin, which add in squares. In these sums the two spins have 0.28 and 0.00 states per eV and atom. With one relaxation time, the current's spin polarisation is 100%, in favour of the majority spin.", "In this method it has few carriers, whose number rests on a slight overlap of the bands, so these figures are only rough.", "The remaining notes are on the crystal's structure and ground state.", "Without a U, r²SCAN may turn an insulating nitride with moments into a metal: in our tests HSE06 opened a gap of over 0.3 eV in 12 of 40 such metals."]}, "run_times": {"this_property": ["r²SCAN single point with band energies, 5 runs (16 atoms, 504 k-points, spin-polarised): from 41 s (bands at 84 k-points) to 66 s (bands at 320 k-points) on 16 vCPUs (Intel Xeon), summing to 4.6 min.", "BoltzTraP2, band interpolation and Boltzmann transport, 3 runs (16 atoms, 8 bands): from 3 s (84 irreducible k-points) to 5 s (200 irreducible k-points) on 4 vCPUs (Intel Xeon), summing to 12 s.", "Together these used 74 vCPU-minutes."]}}